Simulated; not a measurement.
{"conductor": "PtSi (MnP type)", "space_group": "Pnma (62)", "shape": "a free-standing (100) film with both faces ending in Si that, as cut, lies 0.96 Å above the next layer, of Pt", "atoms_in_the_bare_cut's_repeat": "Pt12Si12", "nominal_thickness_nm_at_r²SCAN's_lattice": 1.68, "series": ["The (100) films of PtSi (MnP type) with both faces ending in Si that, as cut, lies 0.96 Å above the next layer, of Pt", "Conductors' bare films of about 1.8 nm in thickness"], "about": "The ballistic conductance counts the channels that are open along the current, with the atoms at rest. It's the most that this perfect periodic structure could pass, with ideal contacts, and isn't a resistivity: a real line conducts far less once it's longer than a mean free path, and roughness can scatter its surface's states most.", "method": "Plane-wave PAW DFT in VASP, in r²SCAN, PBEsol, RPBE and PBEsol+SOC, at 450 eV, with the datasets Si and Pt, about 15 Å of vacuum and no dipole correction. The structure is r²SCAN's, and in PBEsol and RPBE it's scaled evenly to that method's own bulk volume, without being relaxed again. PBEsol+SOC adds spin–orbit coupling to PBEsol's converged potential, without further self-consistency. The self-consistent run, which gives the work function, has a Gaussian smearing of 0.06 eV, and k-points that span 60 Å or more. In its fixed potential we took the bands and their slopes at 104 k-points in r²SCAN. Our own script then continued each level linearly across its cell of that mesh, found the chemical potential at 300 K, and averaged the number of open channels over the electrons' energies. The bulk's values are calculated likewise, along the same direction. The nominal thickness is that of a layer that holds the conductor's atoms at the bulk's mean volume for an atom. The excess energy is at 0 K, over as much of the bulk crystal as its atoms make. 1 fΩ m² is 10⁻¹⁵ Ω m², and one quantum is 77.5 µS.", "structure_found_by": "It's a flat cut through the crystal. It keeps r²SCAN's bulk lattice along its plane, in the shortest repeat. PBEsol relaxed all its atoms, both as cut and from a shaken start with no symmetry. The shaken one ended no lower, to within 8 meV, so r²SCAN then relaxed the other. Longer repeats and other packings weren't searched, so it needn't be the lowest form, and a real film might reconstruct or break up. r²SCAN's relaxation has 0.1 eV of smearing, and k-points that span 40 Å or more. With those it also tried a start with parallel moments and one with mixed signs. No moment of 0.1 μB stayed that lowers the cell by 3 meV, so the final runs start with no spin.", "tests": "Our sums gave free electrons' exact conductance within 1% in one, two and three dimensions, but they can miscount at a node or a small gap, usually upwards, unless the mesh there is very fine. Several metals' bulk conductances are within about 1% of those that a second code, our DFT code, gave by another method, and CoSi's and CuAl2's within 3%. A finer mesh moved most tested bulks' by at most about 1%. In seven films, of Cu, Ru, Mo, NiAl, MoP, CoSi and NbAs, a cutoff of 600 eV, 5 Å more vacuum, denser k-points or a finer mesh for the bands moved r²SCAN's conductance by at most 1.1%, its excess energy by 0.4% and its work function by 0.03 eV (0.7%). ", "lab_check": "The conductance hasn't been checked against measurements. The work functions missed our check, on 24 clean faces of ten elements, in films of 1.5 nm or more, against Derry, Kern and Worth's recommended values (as arXiv:1902.07811 quotes them). On average r²SCAN's were 0.28 eV (5.9%) off, PBEsol's 0.20 eV (4.2%) and RPBE's 0.41 eV (8.7%), mostly too low, where our mark was 5%. Their changes between faces were 38 to 43% off, against a mark of 35%, though about 89% had the right sign.", "results": {"r²SCAN": {"ballistic_conductance_along": {"[010]": {"in_quanta_of_2e2_over_h_per_nm_of_width": 7.51, "per_area_of_the_cross_section_per_fOhm_m2": 0.345, "the_bulk's_per_fOhm_m2": 0.429, "over_the_bulk's": 0.805, "quanta_with_the_chemical_potential_shifted_by_eV": {"-0.2": 9.25, "-0.1": 8.23, "+0.1": 7.08, "+0.2": 7.15}, "conductivity_over_the_bulk's_if_all_states_had_one_lifetime": 0.682}, "[001]": {"in_quanta_of_2e2_over_h_per_nm_of_width": 7.98, "per_area_of_the_cross_section_per_fOhm_m2": 0.367, "the_bulk's_per_fOhm_m2": 0.391, "over_the_bulk's": 0.939, "quanta_with_the_chemical_potential_shifted_by_eV": {"-0.2": 8.28, "-0.1": 8.3, "+0.1": 7.66, "+0.2": 7.66}, "conductivity_over_the_bulk's_if_all_states_had_one_lifetime": 0.7}}, "density_of_states_at_the_chemical_potential_per_eV_and_atom_of_the_conductor": 0.238, "the_bulk's_density_of_states": 0.222, "work_function_eV": 5.08, "excess_energy_eV_per_atom": 0.176, "excess_energy_per_nominal_surface_J_m2": 1.57}, "PBEsol": {"lengths_scaled_by": 0.9954, "ballistic_conductance_along": {"[010]": {"in_quanta_of_2e2_over_h_per_nm_of_width": 7.57, "per_area_of_the_cross_section_per_fOhm_m2": 0.35, "the_bulk's_per_fOhm_m2": 0.434, "over_the_bulk's": 0.805, "quanta_with_the_chemical_potential_shifted_by_eV": {"-0.2": 9.32, "-0.1": 8.51, "+0.1": 7.18, "+0.2": 7.26}, "conductivity_over_the_bulk's_if_all_states_had_one_lifetime": 0.693}, "[001]": {"in_quanta_of_2e2_over_h_per_nm_of_width": 8.08, "per_area_of_the_cross_section_per_fOhm_m2": 0.373, "the_bulk's_per_fOhm_m2": 0.398, "over_the_bulk's": 0.938, "quanta_with_the_chemical_potential_shifted_by_eV": {"-0.2": 8.01, "-0.1": 8.31, "+0.1": 7.78, "+0.2": 7.83}, "conductivity_over_the_bulk's_if_all_states_had_one_lifetime": 0.696}}, "density_of_states_at_the_chemical_potential_per_eV_and_atom_of_the_conductor": 0.253, "the_bulk's_density_of_states": 0.233, "work_function_eV": 5.03, "excess_energy_eV_per_atom": 0.192, "excess_energy_per_nominal_surface_J_m2": 1.73}, "RPBE": {"lengths_scaled_by": 1.0107, "ballistic_conductance_along": {"[010]": {"in_quanta_of_2e2_over_h_per_nm_of_width": 7.55, "per_area_of_the_cross_section_per_fOhm_m2": 0.344, "the_bulk's_per_fOhm_m2": 0.425, "over_the_bulk's": 0.808, "quanta_with_the_chemical_potential_shifted_by_eV": {"-0.2": 9.12, "-0.1": 8.35, "+0.1": 7.18, "+0.2": 7.29}, "conductivity_over_the_bulk's_if_all_states_had_one_lifetime": 0.659}, "[001]": {"in_quanta_of_2e2_over_h_per_nm_of_width": 7.93, "per_area_of_the_cross_section_per_fOhm_m2": 0.361, "the_bulk's_per_fOhm_m2": 0.384, "over_the_bulk's": 0.94, "quanta_with_the_chemical_potential_shifted_by_eV": {"-0.2": 7.54, "-0.1": 7.98, "+0.1": 7.74, "+0.2": 8.07}, "conductivity_over_the_bulk's_if_all_states_had_one_lifetime": 0.68}}, "density_of_states_at_the_chemical_potential_per_eV_and_atom_of_the_conductor": 0.276, "the_bulk's_density_of_states": 0.243, "work_function_eV": 4.87, "excess_energy_eV_per_atom": 0.142, "excess_energy_per_nominal_surface_J_m2": 1.25}, "PBEsol+SOC": {"lengths_scaled_by": 0.9954, "ballistic_conductance_along": {"[010]": {"in_quanta_of_2e2_over_h_per_nm_of_width": 7.39, "per_area_of_the_cross_section_per_fOhm_m2": 0.341, "the_bulk's_per_fOhm_m2": 0.407, "over_the_bulk's": 0.84, "quanta_with_the_chemical_potential_shifted_by_eV": {"-0.2": 8.97, "-0.1": 7.82, "+0.1": 7.06, "+0.2": 7.35}, "conductivity_over_the_bulk's_if_all_states_had_one_lifetime": 0.722}, "[001]": {"in_quanta_of_2e2_over_h_per_nm_of_width": 6.92, "per_area_of_the_cross_section_per_fOhm_m2": 0.32, "the_bulk's_per_fOhm_m2": 0.39, "over_the_bulk's": 0.82, "quanta_with_the_chemical_potential_shifted_by_eV": {"-0.2": 5.73, "-0.1": 6.17, "+0.1": 7.33, "+0.2": 7.45}, "conductivity_over_the_bulk's_if_all_states_had_one_lifetime": 0.57}}, "density_of_states_at_the_chemical_potential_per_eV_and_atom_of_the_conductor": 0.266, "the_bulk's_density_of_states": 0.242}}, "agreement_on_the_conductance_per_area": {"[010]": {"range_across_methods_as_percent_of_their_mean": 2, "it_is": "below the bulk's in every method"}, "[001]": {"range_across_methods_as_percent_of_their_mean": 15, "it_is": "below the bulk's in every method"}}, "inside_the_film": {"about": "In r²SCAN. The shares of the conductance along [010] weigh each state by its projections on the atoms' spheres, which favour d orbitals.", "layers": 24, "spacings_of_the_top_layers_in_the_bulk_and_here_A": [[0.96, 0.816], [0.076, 0.214], [0.96, 0.793]], "percent_of_the_conductance_by_layer_from_the_top": [["Si", 3.0], ["Pt", 7.7], ["Pt", 8.1], ["Si", 1.9], ["Si", 2.1], ["Pt", 6.6], ["Pt", 5.2], ["Si", 1.6], ["Si", 1.6], ["Pt", 5.5], ["Pt", 5.3], ["Si", 1.4], ["Si", 1.4], ["Pt", 5.3], ["Pt", 5.5], ["Si", 1.6], ["Si", 1.6], ["Pt", 5.2], ["Pt", 6.6], ["Si", 2.1], ["Si", 1.9], ["Pt", 8.1], ["Pt", 7.7], ["Si", 3.0]]}, "structure_in_r²SCAN": {"repeat_A": [[3.6133, 0.0, 0.0], [0.0, 5.953, 0.0]], "currents'_directions": {"[010]": [1.0, 0.0, 0.0], "[001]": [0.0, 1.0, 0.0]}, "atoms_A": [["Si", 2.71, 6.443, 7.55], ["Pt", 0.903, 7.763, 8.367], ["Pt", 2.71, 4.266, 8.58], ["Si", 0.903, 5.528, 9.373], ["Si", 2.71, 8.401, 10.18], ["Pt", 0.903, 7.041, 11.265], ["Pt", 2.71, 4.741, 11.395], ["Si", 0.903, 3.396, 12.221], ["Si", 2.71, 6.447, 13.086], ["Pt", 0.903, 7.796, 14.074], ["Pt", 2.71, 4.138, 14.153], ["Si", 0.903, 5.475, 15.08], ["Si", 2.71, 8.451, 15.92], ["Pt", 0.903, 7.115, 16.847], ["Pt", 2.71, 4.819, 16.926], ["Si", 0.903, 3.47, 17.914], ["Si", 2.71, 6.372, 18.779], ["Pt", 0.903, 7.718, 19.605], ["Pt", 2.71, 4.065, 19.735], ["Si", 0.903, 5.424, 20.82], ["Si", 2.71, 8.505, 21.627], ["Pt", 0.903, 7.243, 22.42], ["Pt", 2.71, 4.787, 22.633], ["Si", 0.903, 3.467, 23.45]]}, "run_times": ["r²SCAN relaxation of a bulk crystal, in VASP, 2 runs (8 atoms): 146 to 396 s each on 16 vCPUs (AMD EPYC).", "r²SCAN bands of a bulk crystal, in VASP (8 atoms): 696 s on 32 vCPUs (AMD EPYC).", "PBEsol relaxation of a bulk crystal, in VASP, 2 runs (8 atoms): 35 to 185 s each on 16 vCPUs (Intel Xeon).", "PBEsol bands of a bulk crystal, in VASP (8 atoms): 383 s on 32 vCPUs (Intel Xeon).", "RPBE relaxation of a bulk crystal, in VASP, 2 runs (8 atoms): 37 to 181 s each on 16 vCPUs (AMD EPYC, Intel Xeon).", "RPBE bands of a bulk crystal, in VASP (8 atoms): 431 s on 32 vCPUs (AMD EPYC).", "PBEsol bands with spin–orbit coupling of a bulk crystal, in VASP (8 atoms): 1,578 s on 32 vCPUs (AMD EPYC).", "PBEsol relaxation of a film, in VASP, 2 runs (24 atoms): 858 to 1,185 s each on 32 vCPUs (AMD EPYC).", "r²SCAN relaxation of a film, in VASP (24 atoms): 2,381 s on 32 vCPUs (AMD EPYC).", "r²SCAN single point of a film, in VASP, 2 runs (24 atoms): 1,029 to 1,215 s each on 32 vCPUs (AMD EPYC).", "r²SCAN bands of a film, in VASP (24 atoms): 2,290 s on 32 vCPUs (AMD EPYC).", "r²SCAN single point of a bulk crystal, in VASP (8 atoms): 348 s on 16 vCPUs (Intel Xeon).", "PBEsol bands of a film, in VASP (24 atoms): 1,371 s on 32 vCPUs (Intel Xeon).", "PBEsol single point of a bulk crystal, in VASP (8 atoms): 155 s on 16 vCPUs (AMD EPYC).", "RPBE bands of a film, in VASP (24 atoms): 701 s on 32 vCPUs (AMD EPYC).", "RPBE single point of a bulk crystal, in VASP (8 atoms): 180 s on 16 vCPUs (Intel Xeon).", "PBEsol bands with spin–orbit coupling of a film, in VASP (24 atoms): 3,311 s on 32 vCPUs (AMD EPYC)."]}